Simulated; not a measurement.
{"film": "amorphous In–Ga oxide (In:Ga = 2:1)", "defect": "one H in an oxygen vacancy", "method": "Plane-wave PAW DFT in VASP 6.6.1, with the potentials In_d, Ga_d_GW, Zn, O and H, at 450 eV, in a periodic amorphous cell of about 72 metal atoms, made self-consistent at the one k-point (¼, ¼, ¼). Each run begins with a rough one in PBEsol, which in a charged cell gives a BRMIX warning, as it starts from neutral atoms. Every run is a single point at a structure that r²SCAN relaxed in our DFT code, in a cell that a learned potential had quenched. A defect's structure is a minimum from a search about one site. It needn't be the lowest there, nor its charge the stable one. The cell has one defect for about 100 O, and a uniform background cancels any charge. Its O are matched to the perfect film's by the least movement, which also names any vacant site, and a distance from the defect is from the nearest of that site and its H. r²SCAN and LAK are meta-GGAs, and HSE06 is a screened hybrid. A quadrupole coupling, as NMR sees it, is C_Q = eQV_zz/h, where V_zz is the largest principal value in size of the electric field gradient at the nucleus, with the atoms at rest and no spin. η is that tensor's asymmetry, from 0 to 1, and near 1 the sign of C_Q means little. Q is 2.85783 for ²H, −25.58 for ¹⁷O, 772 for ¹¹⁵In, 107 for ⁷¹Ga and 122 for ⁶⁷Zn, in mb (Pyykkö, Mol. Phys. 116, 1328, 2018), the last good to 8%. The cores are frozen, so their polarisation is left out. The atoms described are any H, any hydroxyl's O, the nearest metal to any H on metal and, where electrons are trapped, the nearby metal or pair of metals whose spheres gain most s electrons in r²SCAN. Beside an H, those must also match the metals that hold the electrons in our DFT code. If that leaves no O or no metal, the most changed one is added, which is that within 4 Å whose 1s level the defect moves most, up or down. In, Ga and Zn count as bonded to O within 2.65, 2.35 and 2.5 Å, and to H within 2.45, 2.2 and 2.25, and H to O within 1.3.", "film's_making": "The film is modelled by 8 cubic, periodic and stoichiometric cells of 180 atoms, with no surface and no hydrogen of their own. A learned potential cooled each from a melt, at 10 K/ps from 1,900 to 700 K, at no pressure. r²SCAN relaxed the cells to zero pressure, though a cube keeps a shear stress of about 1 GPa, and aged them: it put a vacancy (neutral, and +2) or a proton at each O, or a hydride beside each metal atom, relaxed, undid that and relaxed again, and kept any form that was over 0.04 eV lower with no O–O or metal–metal bond. A wider search can still find lower ones. A sputtered or ALD film isn't made so, and its structure may differ.", "known_errors": "Against PySCF's r²SCAN with all electrons in 11 small molecules, the gradients at In, Ga and Zn were on average 10 to 12% too small with the usual potentials, and 2 to 4% with semicore ones, which free the next s and p shells. With either they were about 4% too small at O, and 3% too large at H. In four cells of amorphous InGaZnO₄, semicore potentials raised In's by 10%, Ga's by 9% and Zn's by 4%. No value here is corrected for that. In five defects' cells with the usual potentials, a cutoff of 600 eV or four k-points moved an element's in r²SCAN by under 1% on average. No larger cell was tried, and no second code has repeated a film.", "lab_check": "Against seven measured couplings of Zn, Ga and O in crystalline oxides and hydroxides, r²SCAN's median miss was 20%, which misses our bar of 15%, LAK's 20% and HSE06's 18%. r²SCAN's were 20 to 26% too small at three Ga, 43% at the one Zn, and up to 17% too large at three O. With semicore potentials, which we tried afterwards, its median miss was 18%. We found none at In or H, or in a film.", "series": "Quadrupole couplings: single H atoms in oxygen vacancies in amorphous In–Ga oxide (In:Ga = 2:1)", "cell": {"name": "cell 8, site 99", "atoms_with_no_defect": "In48 Ga24 O108", "side_Å": 13.11, "film's_density_g/cm³": 6.44}, "charge": "−1", "hydrogen_is": "H on metal", "metals_about_the_vacant_site_in_the_perfect_film": "In2Ga2", "atoms_within_4_Å_of_the_defect_or_described_below,_by_their_numbers_in_this_cell,_xyz_in_Å": "the vacant site: -1.03 -0.11 -0.40; H 179: 0.00 0.00 0.00; Ga 62: 0.43 -1.16 0.89; In 27: -1.96 -1.11 -1.23; In 16: -1.79 1.50 0.42; O 94: 1.81 1.04 -1.17; O 120: -0.54 -0.22 -2.89; O 176: 0.08 2.09 1.50; O 127: -0.47 2.31 -1.10; Ga 48: 1.23 2.27 0.08; O 140: 1.93 -1.82 0.09; O 78: 0.45 -0.61 2.71; O 173: -0.92 -2.40 1.24; Ga 60: 0.58 1.26 -2.56; O 111: -0.67 -2.91 -1.58; O 86: -3.92 1.67 0.07; O 122: -3.37 -0.78 -2.87; O 174: -2.16 1.17 2.63; O 119: -3.30 -2.74 -0.50; Ga 51: -0.24 1.45 3.24; O 156: 2.95 1.57 1.45; In 33: 3.12 -0.42 -1.95; In 2: -4.42 0.67 -1.77; O 77: -3.08 1.93 -2.89; In 46: 1.41 -3.36 -1.30; In 45: 2.46 -0.04 3.09; In 13: -2.12 0.56 -4.16", "about_this_form": ["A wider search in r²SCAN has since found a lower form at this site and charge.", "In r²SCAN this form's highest filled level lies over the conduction edge or within 0.3 eV of it, so in a larger cell the band may take its electrons.", "Its H is bonded as at charge +1, and metals nearby trap the two further electrons. Except in Ga-rich films with no In, such forms nearly always lie over their site's form at +1 in HSE06, even with the Fermi level at the conduction edge.", "The film doesn't go back once this defect is undone, so its changes include a lasting rearrangement."], "nuclei": [{"nucleus": "²H of atom 179", "is": "an H on metal", "neighbours_(and_how_many_O_each_metal_has)": "Ga at 1.53 Å (3 O), In at 2.38 Å (5 O); nearest O at 2.40 and 2.57 Å", "C_Q_MHz": {"r²SCAN": 0.087, "LAK": 0.09, "HSE06": 0.087}, "η": {"r²SCAN": 0.06, "LAK": 0.06, "HSE06": 0.06}}, {"nucleus": "¹⁷O of atom 122", "is": "the most changed O within 4 Å", "neighbours_(and_how_many_O_each_metal_has)": "In at 2.11 Å (6 O), In at 2.18 Å (4 O), In at 2.24 Å (5 O), In at 2.52 Å (7 O)", "from_the_defect_Å": 3.46, "in_the_perfect_film": "In at 2.00 Å (5 O), In at 2.04 Å (6 O), In at 2.19 Å (6 O)", "moved_from_there_Å": 0.78, "in_the_perfect_film_in_r²SCAN": {"C_Q_MHz": 4.64, "η": 0.55}, "C_Q_MHz": {"r²SCAN": 1.8, "LAK": 1.71, "HSE06": 1.78}, "η": {"r²SCAN": 0.85, "LAK": 0.76, "HSE06": 0.86}}, {"nucleus": "⁷¹Ga of atom 62", "is": "the nearest metal to an H on metal", "neighbours": "O at 1.82, 1.86 and 1.90 Å; H at 1.53 Å; nearest metal In at 3.00 Å", "from_the_defect_Å": 1.53, "in_the_perfect_film": "O at 1.82, 1.85, 1.85 and 1.91 Å; nearest metal In at 3.08 Å", "moved_from_there_Å": 0.41, "in_the_perfect_film_in_r²SCAN": {"C_Q_MHz": 17.3, "η": 0.82}, "C_Q_MHz": {"r²SCAN": 24.4, "LAK": 24.5, "HSE06": 25.3}, "η": {"r²SCAN": 0.62, "LAK": 0.62, "HSE06": 0.62}}, {"nucleus": "¹¹⁵In of atom 27", "is": "a metal with a share of the trapped electrons", "neighbours": "O at 2.18, 2.24, 2.25 and 2.36 Å; nearest metal In at 3.08 Å", "from_the_defect_Å": 1.6, "in_the_perfect_film": "O at 2.04, 2.13, 2.17, 2.18, 2.20 and 2.38 Å; nearest metal Ga at 3.04 Å", "moved_from_there_Å": 0.68, "s_electrons_gained_in_r²SCAN": 0.17, "in_the_perfect_film_in_r²SCAN": {"C_Q_MHz": -225, "η": 0.97}, "C_Q_MHz": {"r²SCAN": -145, "LAK": -171, "HSE06": -169}, "η": {"r²SCAN": 0.59, "LAK": 0.49, "HSE06": 0.55}}, {"nucleus": "¹¹⁵In of atom 16", "is": "a metal with a share of the trapped electrons", "neighbours": "O at 2.17, 2.17, 2.24, 2.27 and 2.33 Å; H at 2.38 Å; nearest metal In at 3.09 Å", "from_the_defect_Å": 1.96, "in_the_perfect_film": "O at 2.07, 2.11, 2.14, 2.17, 2.17 and 2.23 Å; nearest metal Ga at 3.03 Å", "moved_from_there_Å": 0.24, "s_electrons_gained_in_r²SCAN": 0.05, "in_the_perfect_film_in_r²SCAN": {"C_Q_MHz": 170, "η": 0.71}, "C_Q_MHz": {"r²SCAN": 169, "LAK": 166, "HSE06": 176}, "η": {"r²SCAN": 0.72, "LAK": 0.69, "HSE06": 0.7}}], "other_atoms_within_4_Å": {"columns": "the atom (and its neighbours), its distance from the defect in Å, C_Q in MHz in the perfect film in r²SCAN, the same here in r²SCAN, LAK and HSE06, and η here in r²SCAN", "rows": ["O 94 (InGa2) 2.39 6.26 5.61 5.34 5.86 0.29", "O 120 (In2Ga2) 2.54 -2.42 1.17 1.19 1.22 0.24", "O 176 (InGa2) 2.57 -4.89 -4.82 -4.63 -4.98 0.88", "O 127 (In2Ga2, was In2Ga) 2.57 3.96 2.76 2.58 2.89 0.36", "Ga 48 (5 O, was 4 O) 2.58 -13.9 28.4 29.0 29.4 0.45", "O 140 (In2Ga) 2.65 -3.72 3.04 2.85 3.17 0.63", "O 78 (In2Ga2) 2.81 1.57 2.07 1.93 2.19 0.83", "O 173 (In2Ga) 2.83 5.34 4.56 4.28 4.84 0.18", "Ga 60 (5 O) 2.91 21.4 -19.8 -19.9 -20.5 0.54", "O 111 (In3Ga) 3.06 2.81 2.93 2.86 2.96 0.53", "O 86 (In3Ga) 3.43 -2.64 -2.05 -1.89 -2.07 0.46", "O 174 (In2Ga2) 3.48 -3.61 -2.81 -2.71 -2.94 0.42", "O 119 (In3Ga) 3.49 1.86 -2.48 -2.44 -2.53 0.17", "Ga 51 (6 O) 3.56 -26.3 23.7 24.2 24.4 0.53", "O 156 (InGa3, was Ga3) 3.64 5.39 -3.34 -3.22 -3.42 0.56", "In 33 (6 O) 3.71 175 128 128 135 0.81", "In 2 (6 O, was 5 O) 3.74 146 155 155 163 0.18", "O 77 (In3, was In2Ga) 3.82 3.77 -2.78 -2.51 -3.00 0.71", "In 46 (6 O) 3.87 -121 216 216 230 0.17", "In 45 (5 O) 3.95 -340 -401 -399 -423 0.15", "In 13 (5 O, was 6 O) 3.97 -146 230 228 239 0.28"]}, "run_times": ["r²SCAN ground state, with core levels and field gradients, in VASP, 2 runs (180 atoms): 478 to 670 s each on 16 vCPUs (Intel Xeon).", "LAK ground state, with core levels and field gradients, in VASP (180 atoms): 1,073 s on 16 vCPUs (AMD EPYC).", "HSE06 ground state, with core levels and field gradients, in VASP (180 atoms): 3,842 s on 16 vCPUs (AMD EPYC)."]}